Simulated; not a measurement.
{"formula": "Na2ZnGe2Se6", "space_group": "I4/mcm", "property": "relaxed structure and ground state", "method": {"name": "SCAN", "program": "VASP 6.6.1", "in_general": "The crystal is relaxed with density functional theory in VASP, a plane-wave PAW code, using SCAN, a meta-GGA functional, with spin. DFT starts from a learned potential's guess (PET-MAD or PET-OMat) where that lies near the starting structure, and from the starting structure too where the guess goes far. A few collinear magnetic orders are tried wherever a moment survives, and the relaxation keeps the starting symmetry unless such an order lowers it. All this is at 0 K, for perfectly ordered crystals, without zero-point energy, spin–orbit coupling, a Hubbard U or long-range dispersion forces. VASP gives the energies, forces and stresses, and our own optimiser moves the atoms and the cell, with the stress corrected for the finite cutoff."}, "values": {"volume_Å3_per_atom": 26.16, "density_g_per_cm3": 4.22, "formation_energy_eV_per_atom": -0.696, "band_gap_eV": 1.64, "least_direct_gap_eV": 1.78, "magnetic_order": "none"}, "structure": {"cell": {"a": 7.825, "c": 18.796}, "sites": [["Na", "8f", 0, 0, 0.1213], ["Zn", "4b", 0, 0.5, 0.25], ["Ge", "8g", 0, 0.5, 0.0853], ["Se", "8h", 0.1623, 0.6623, 0], ["Se", "16l", 0.1671, 0.6671, 0.3378]], "relaxed_in": "SCAN", "starting_structure": "a measured one from the Crystallography Open Database", "before_relaxation": {"space_group": "I4/mcm", "cell": {"a": 7.757, "c": 18.734}, "sites": [["Na", "8f", 0, 0, 0.1171], ["Zn", "4b", 0, 0.5, 0.25], ["Ge", "8g", 0, 0.5, 0.0853], ["Se", "8h", 0.1623, 0.6623, 0], ["Se", "16l", 0.1683, 0.6683, 0.3386]]}}, "measured": ["Measured at an unlisted temperature: a = 7.757 Å and c = 18.734 Å (Zhou et al., Dalton Transactions, 2016; COD 7038847). The relaxed volume is 2.1% larger. In the measured cell, the relaxed fractional coordinates put every atom within 0.08 Å of its measured place."], "notes_on_the_results": {"notes": ["Relaxed Na₂ZnGe₂Se₆: space group I4/mcm, 22 atoms in the primitive cell, 26.16 Å³ per atom, 4.22 g/cm³", "Neighbours: Na has 8 Se (4 at 3.01 and 4 at 3.71 Å). Zn has 4 Se at 2.48 Å [ZnSe₄ tetrahedron, angles 96 to 116°]. Ge has 4 Se (2 at 2.35 and 2 at 2.41 Å) [GeSe₄ tetrahedron, angles 96 to 114°]. Se1 has 2 Ge at 2.41 Å (84° apart) and 4 Na at 3.71 Å. Se2 has 1 Ge at 2.35 Å, 1 Zn at 2.48 Å (Ge–Se–Zn 80°) and 2 Na at 3.01 Å. The shortest Zn–Ge distance is 3.10 Å, Ge–Ge 3.21 Å and Na–Ge 3.97 Å.", "Formation energy: −0.696 eV per atom, from bcc Na (space group Im-3m), hcp Zn (space group P6_3/mmc), Ge (space group Fd-3m) and trigonal Se (space group P3_121).", "Magnetism: no moments survive from a start with parallel spins.", "Band gap (SCAN): 1.64 eV, indirect, from a point near k = (0.24, 0.24, 0) to the zone-boundary point k = (0, 0, 1). The least direct gap is 1.78 eV, at the zone-boundary point k = (0, 0, 1). Here k is in the reciprocal axes of the conventional cell."]}, "run_times": {"this_calculation": ["VASP, SCAN single point, 2 runs (22 atoms): 4.2 min (9 k-points, spin-polarised, light settings) and 9.5 min (32 k-points) on 16 vCPUs (AMD EPYC).", "The learned potential PET-OMat, finite-difference Hessian to precondition DFT's relaxation (22 atoms): 9 s on 4 vCPUs (AMD EPYC).", "VASP, SCAN relaxation (22 atoms, 9 k-points, 3 steps): 10 min on 16 vCPUs (AMD EPYC).", "VASP, SCAN single point with band energies (22 atoms, 16 k-points, bands at 57 k-points): 32 min on 16 vCPUs (AMD EPYC).", "Together these used 15 vCPU-hours."]}}